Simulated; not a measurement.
{"series": "Ru(EtCp)2* + O* → Ru(cyclo[C(CHCH3)CHCHCHCH])(EtCp)* + OH* (EtCp is ethylcyclopentadienyl, C7H9), on the clean faces of conductors", "what_changes": "the face", "about": "These values are gathered from the members' own records, and the series may have further members that aren't given here. A pair of members is compared in the methods that have both. The methods disagree on it if two put it in opposite orders, each by more than any stated margin, and it's otherwise too close to tell if one is within that margin. Signs are counted likewise. A percentage is null where the mean size is within the margin. Agreement between methods doesn't show that they're right.", "quantities": [{"quantity": "the reaction's energy, in eV", "methods_and_checks": ["Plane-wave PAW DFT. rev-vdW-DF2 made the structures and vibrations, from starts that learned potentials proposed, and r²SCAN+rVV10, optB88-vdW and RPBE are single points on those structures. optB88-vdW is close kin to rev-vdW-DF2, so their agreement shows little, and RPBE has no dispersion, so it binds large fragments too weakly. A star marks what is adsorbed. Each fragment is alone in its cell on a clean face, where a film that grows is crowded and rough. Energies are electronic, with no zero-point energy unless they say so. Against 9 binding energies of H, O and small molecules on Ru, Rh and Ir, derived from measurements, the mean absolute error was 0.33 eV (29% of the mean size) in rev-vdW-DF2, 0.49 (43%) in r²SCAN+rVV10, 0.33 (29%) in optB88-vdW and 0.29 (25%) in RPBE. In rev-vdW-DF2, all of them were too strong. RPBE's error is mostly that of NH₃ and two alkanes, which it binds too weakly or not at all. In rev-vdW-DF2, 7 differences between them of over 0.2 eV (0.61 on average) were 25% off, and 100% had the right sign. So rev-vdW-DF2 missed our pass mark (0.2 eV and 25%, with differences under 50% off and 85% right in sign). Trends between faces are barely tested. No measured case had a halogen, a precursor or a large ligand, or was on Mo or a compound. In all 26 whole reactions that were checked against tabulated enthalpies (of metal halides, carbonyls and RuO₄), all four methods put the way from the gaseous precursor to the film too far uphill, by a mean 1.6 to 1.9 eV a molecule (47% to 57% of the mean size). Their spread doesn't show this error, and how it's shared among the steps is unknown."], "members": [{"member": "Ru(0001)", "note": "Ru(EtCp)2* is taken as it lands from the gas, with no full bond from its Ru to the slab. A form with one may be much lower, and may be the one in which it lands on another face. Ru(cyclo[C(CHCH3)CHCHCHCH])(EtCp)* has a ring that lies on the slab, and holds its Ru by only one carbon, so it's well on the way to splitting.", "rev-vdW-DF2": -1.3, "r²SCAN+rVV10": -1.41, "optB88-vdW": -1.15, "RPBE": -0.23}, {"member": "Ru(10-11)", "note": "Ru(EtCp)2* is taken as it lands from the gas, with no full bond from its Ru to the slab. A form with one may be much lower, and may be the one in which it lands on another face. Ru(cyclo[C(CHCH3)CHCHCHCH])(EtCp)* has a ring that lies on the slab, and holds its Ru by only one carbon, so it's well on the way to splitting.", "rev-vdW-DF2": -2.36, "r²SCAN+rVV10": -2.6, "optB88-vdW": -2.22, "RPBE": -1.0}], "agreement": {"margin": 0.05, "all methods but RPBE": {"on_each_member's_sign": {"agree": 2, "disagree": 0}, "on_each_pair's_order": {"agree": 1, "disagree": 0}}, "all methods": {"on_each_member's_sign": {"agree": 2, "disagree": 0}, "on_each_pair's_order": {"agree": 1, "disagree": 0}}, "r²SCAN+rVV10 against rev-vdW-DF2": {"on_each_member's_sign": {"agree": 2, "disagree": 0}, "on_each_pair's_order": {"agree": 1, "disagree": 0}, "mean_difference": -0.175, "mean_absolute_difference_as_percent_of_the_mean_size": 9.6, "mean_absolute_difference_in_changes_between_members_as_percent_of_their_mean_size": 12.3}, "optB88-vdW against rev-vdW-DF2": {"on_each_member's_sign": {"agree": 2, "disagree": 0}, "on_each_pair's_order": {"agree": 1, "disagree": 0}, "mean_difference": 0.145, "mean_absolute_difference_as_percent_of_the_mean_size": 7.9, "mean_absolute_difference_in_changes_between_members_as_percent_of_their_mean_size": 0.9}, "RPBE against rev-vdW-DF2": {"on_each_member's_sign": {"agree": 2, "disagree": 0}, "on_each_pair's_order": {"agree": 1, "disagree": 0}, "mean_difference": 1.21, "mean_absolute_difference_as_percent_of_the_mean_size": 66.4, "mean_absolute_difference_in_changes_between_members_as_percent_of_their_mean_size": 27.4}}}, {"quantity": "the barrier, as the rise from the reactants to the highest of them, the top and the products, in eV", "methods_and_checks": ["Plane-wave PAW DFT. rev-vdW-DF2 made the structures and vibrations, from starts that learned potentials proposed, and r²SCAN+rVV10, optB88-vdW and RPBE are single points on those structures. optB88-vdW is close kin to rev-vdW-DF2, so their agreement shows little, and RPBE has no dispersion, so it binds large fragments too weakly. A star marks what is adsorbed. Each fragment is alone in its cell on a clean face, where a film that grows is crowded and rough. Energies are electronic, with no zero-point energy unless they say so. Against 15 barriers of small molecules on Ru, Rh, Ir and NiAl, derived from measurements (three are those of functionals that match molecular beams, one of them RPBE), the mean absolute error was 0.41 eV (46% of the mean size) in rev-vdW-DF2, 0.50 (55%) in r²SCAN+rVV10, 0.35 (39%) in optB88-vdW and 0.16 (18%) in RPBE. On average rev-vdW-DF2 put the 7 from the gas 0.56 eV (77%) too low, the 5 splittings on the surface 0.29 eV (31%) too low and the 3 recombinations 0.28 eV (22%) too high. In rev-vdW-DF2, 29 differences between them of over 0.2 eV (0.87 on average) were 58% off, and 86% had the right sign. So rev-vdW-DF2 missed our pass mark (0.2 eV and 25%, with differences under 50% off and 85% right in sign). RPBE met it. Trends between faces are barely tested. No measured case had a halogen, a precursor or a large ligand, or was on Mo or a silicide. In all 26 whole reactions that were checked against tabulated enthalpies (of metal halides, carbonyls and RuO₄), all four methods put the way from the gaseous precursor to the film too far uphill, by a mean 1.6 to 1.9 eV a molecule (47% to 57% of the mean size). Their spread doesn't show this error, and how it's shared among the steps is unknown."], "members": [{"member": "Ru(0001)", "note": "On the lowest proposed path DFT found no saddle, and its products relaxed straight back to the reactants. The path may rise further, so the barrier is a lower bound for it. Ru(EtCp)2* is taken as it lands from the gas, with no full bond from its Ru to the slab. A form with one may be much lower, and may be the one in which it lands on another face. Ru(cyclo[C(CHCH3)CHCHCHCH])(EtCp)* has a ring that lies on the slab, and holds its Ru by only one carbon, so it's well on the way to splitting.", "rev-vdW-DF2": 1.47, "r²SCAN+rVV10": 1.58, "optB88-vdW": 1.49, "RPBE": 1.61}, {"member": "Ru(10-11)", "note": "Ru(EtCp)2* is taken as it lands from the gas, with no full bond from its Ru to the slab. A form with one may be much lower, and may be the one in which it lands on another face. Ru(cyclo[C(CHCH3)CHCHCHCH])(EtCp)* has a ring that lies on the slab, and holds its Ru by only one carbon, so it's well on the way to splitting. ", "rev-vdW-DF2": 1.57, "r²SCAN+rVV10": 1.59, "optB88-vdW": 1.57, "RPBE": 1.74}], "agreement": {"margin": 0.05, "all methods but RPBE": {"on_each_member's_sign": {"agree": 2, "disagree": 0}, "on_each_pair's_order": {"agree": 0, "disagree": 0, "too_close_to_tell": 1}}, "all methods": {"on_each_member's_sign": {"agree": 2, "disagree": 0}, "on_each_pair's_order": {"agree": 0, "disagree": 0, "too_close_to_tell": 1}}, "r²SCAN+rVV10 against rev-vdW-DF2": {"on_each_member's_sign": {"agree": 2, "disagree": 0}, "on_each_pair's_order": {"agree": 0, "disagree": 0, "too_close_to_tell": 1}, "mean_difference": 0.065, "mean_absolute_difference_as_percent_of_the_mean_size": 4.3, "mean_absolute_difference_in_changes_between_members_as_percent_of_their_mean_size": 90.0}, "optB88-vdW against rev-vdW-DF2": {"on_each_member's_sign": {"agree": 2, "disagree": 0}, "on_each_pair's_order": {"agree": 1, "disagree": 0}, "mean_difference": 0.01, "mean_absolute_difference_as_percent_of_the_mean_size": 0.7, "mean_absolute_difference_in_changes_between_members_as_percent_of_their_mean_size": 20.0}, "RPBE against rev-vdW-DF2": {"on_each_member's_sign": {"agree": 2, "disagree": 0}, "on_each_pair's_order": {"agree": 1, "disagree": 0}, "mean_difference": 0.155, "mean_absolute_difference_as_percent_of_the_mean_size": 10.2, "mean_absolute_difference_in_changes_between_members_as_percent_of_their_mean_size": 30.0}}}]}